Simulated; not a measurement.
{"formula": "MnPt8", "space_group": "I4/mmm", "property": "surface energy and work function", "of": {"face": "(1 0 0)", "terminations": ["3 Pt, with 3 Pt at 1.40 Å beneath it as cut", "MnPt2, with 3 Pt at 1.38 Å beneath it as cut"]}, "method": {"name": "r²SCAN on a slab", "program": "dft", "known_error": "In our r²SCAN tests on four faces of Fe and Ni, work functions were 0.25 to 1.0 eV too low, and Fe's mean surface energy matched measurement; other magnets' are untested."}, "notes": ["The slab was started in the crystal's magnetic order, and no other was tried at the face.", "The surface stress is rough: in our test on one face of a metal, it went from 0.8 to 1.9 N/m with the mesh and the thickness.", "The moments are sizes, for each element's outermost atoms, however deep those lie. Each is within a sphere whose radius is about 0.4 of its atom's shortest bond, so a change in that bond at the face changes the value by that alone.", "The cut breaks 39.7 Pt–Pt (2.73 to 2.84 Å) and 15.3 Mn–Pt (2.75 Å) bonds per nm², for the two new faces together.", "The slab's two sides differ, so its energy and stress are their means, and any pair of numbers is in the order of the terminations.", "The slab is bare and stoichiometric. A learned potential (PET-OMat) chose its cut and starting positions, from which r²SCAN relaxed it, with its middle held. A reconstruction may have been missed, and no other thickness was tried.", "The values leave out spin–orbit coupling.", "The remaining notes are on the crystal's structure and ground state.", "r²SCAN can give a metal moments that are too large, or that the real one lacks, and can choose the wrong order."], "values": {"mean_surface_energy_J_per_m2": 2.11, "work_function_eV": [5.4, 4.68], "mean_tensile_surface_stress_averaged_over_directions_N_per_m": 1.6, "outer_atoms_move_out_from_slab_middle_A": [{"Pt": -0.14}, {"Mn": -0.06, "Pt": -0.16}], "moment_within_spheres_of_topmost_atoms_μB": [{"Mn": 4.01}, {"Mn": 4.23}], "their_moment_within_spheres_in_the_crystal_μB": [{"Mn": 4.06}, {"Mn": 4.06}]}, "structure": {"cell": {"a": 8.333, "c": 3.925}, "sites": [["Mn", "2a", 0, 0, 0], ["Pt", "8h", 0.3365, 0.3365, 0], ["Pt", "8i", 0.3299, 0, 0]], "relaxed_in": "r²SCAN", "starting_structure": "a calculated one, made by putting other elements into a structure from the Materials Project or the Crystallography Open Database and relaxing it with the learned potential PET-OMat", "slab": {"atoms": 27, "thickness_A": 12.5, "surface_cell": {"a": 3.92, "b": 8.33, "gamma": 90.0}}}, "ground_state": {"method": "r²SCAN", "program": "dft", "energy_above_hull_meV_per_atom": 0, "magnetic_order": "ferromagnetic"}, "notes_on_the_results": {"notes": ["Another cut of this face gives 2.04 J/m², as the mean of its two sides."]}, "run_times": {"this_property": ["The learned potential PET-OMat, first guess at the structure, which DFT may not use (9 atoms): 9 s on 4 vCPUs (AMD EPYC).", "The learned potential PET-OMat, screening and relaxations of candidate slabs, 3 runs (at most 96 atoms): from 30 s (1 face) to 2.9 min (12 faces) on 16 vCPUs, summing to 4.8 min.", "r²SCAN relaxation in a fixed cell (45 atoms, 25 k-points, spin-polarised, cell with vacuum, 4 steps): 4.6 min on 16 vCPUs (Intel Xeon).", "r²SCAN single point (45 atoms, 49 k-points, spin-polarised, cell with vacuum): 2.4 min on 16 vCPUs (AMD EPYC).", "r²SCAN single point, 2 runs (9 atoms, spin-polarised): 3.3 min (1,421 k-points) and 7.0 min (2,156 k-points) on 4 vCPUs (Intel Xeon Platinum 8259CL).", "r²SCAN relaxation in a fixed cell, 3 runs (spin-polarised, cell with vacuum): from 45 s (18 atoms, 60 k-points, 4 steps) to 7.3 min (54 atoms, 25 k-points, 6 steps) on 16 vCPUs (AMD EPYC), summing to 9.6 min.", "r²SCAN single point, 5 runs (spin-polarised): from 62 s (18 atoms, 196 k-points, cell with vacuum) to 4.5 min (54 atoms, 49 k-points, cell with vacuum) on 16 vCPUs (AMD EPYC), summing to 11 min.", "Together these used 9.4 vCPU-hours.", "These runs were for 4 cuts of its faces together."]}}